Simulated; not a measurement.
{"formula": "Ba5In2", "space_group": "Ibam", "property": "magnetic moments under pressure", "method": {"name": "r²SCAN, from cells of slightly less and more volume with the shape and atoms relaxed, at 0 K", "program": "dft", "known_error": "In our tests of r²SCAN on three strongly magnetic metals, the net moment's fall with pressure was within 12% of the measured one in two of them, but three times too small in YFe₂, and in 29 crystals whose d ln m/d ln V was 1 or more, another meta-GGA found no magnetic order in half, and typically differed by a factor of two in the rest."}, "caution": "The crystal's structure or ground state is in some doubt; see the notes after the results.", "structure": {"cell": {"a": 8.815, "b": 17.822, "c": 8.202}, "sites": [["Ba", "4a", 0, 0, 0.25], ["Ba", "8g", 0, 0.2331, 0.25], ["Ba", "8j", 0.1468, 0.4185, 0], ["In", "8j", 0.2445, 0.6216, 0]], "relaxed_in": "r²SCAN", "starting_structure": "a calculated one from the Alexandria database"}, "values": {"log_moment_slope_with_log_volume": 5.2, "hydrostatic_bulk_modulus_GPa": 15.7}, "ground_state": {"method": "r²SCAN", "program": "dft", "energy_above_hull_meV_per_atom": 8, "magnetic_order": "ferrimagnetic", "kind_of_order_is_decided_in_this_method": false}, "notes_on_the_results": {"notes": ["With 2% less and more volume (steps of 0.02 in ln V), and the shape and atoms relaxed, in the same magnetic order, the pressure changes by +0.32 and −0.30 GPa, which is a bulk modulus of 15.7 GPa. Each 1% of volume changes a by 0.27%, b by 0.39% and c by 0.34%.", "The integral of the spin density's size, which is 0.16 μB per atom, changes by −10.94% when squeezed and by +9.87% when stretched, so d ln m/d ln V is 5.20. The net moment changes by 0.000 and −0.001 μB per formula unit.", "The remaining notes are on the crystal's structure and ground state.", "The magnetic order is undecided, since the lowest states are too close to rank with confidence. DFT often gives a metal weak moments that the real one lacks, so this one's may not be real."]}, "run_times": {"this_property": ["r²SCAN relaxation in a fixed cell, 6 runs (14 atoms, 128 k-points, spin-polarised): from 49 s (1 step) to 2.0 min (3 steps) on 16 vCPUs (AMD EPYC), summing to 8.6 min."]}}